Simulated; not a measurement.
{"formula": "Ca2SiO4", "space_group": "I4/mmm", "property": "point defect", "of": {"defect": "Ca vacancy"}, "method": {"name": "r²SCAN supercell at one k-point, searched from several starting structures in PBEsol, corrected for its size, and set against HSE06's band edges", "program": "VASP 6.6.1, with our DFT code for the band edges and the permittivity, and pydefect 0.10.1 for the correction", "known_error": "This sort of defect wasn't checked systematically, but donors' levels deeper than 0.1 eV were 0.4 eV from measured ones on average, and anion vacancies' 0.6 eV, and localised holes were up to 0.8 eV too deep; formation energies were 0.5 eV off for Schottky and Frenkel pairs, nearly all in halides, and a like calculation of neutral oxygen vacancies was 0.8 eV off."}, "notes": ["Charges from +2 to −2 were calculated, in a supercell of 63 atoms whose images lie 9.5 Å apart. There, at one mean-value k-point, away from Γ, VASP relaxed 31 defect structures with PBEsol, and then, with r²SCAN, the best at each charge that the defect held. A relaxation stops, often at its first step in the second functional, once it is predicted to gain under 4 meV more in the first or 8 meV in the second, and that gain is counted. One that runs out of steps may have up to 50 meV left. The size correction (after Kumagai and Oba) uses a static permittivity of 11.7 to 16.3 by axis.", "At a charge of 0 or above, the vacancy's holes can bond the anions around it in many ways. So further starting structures brought those anions together, or moved one towards the empty site. The most promising new structures, if any, were also relaxed in r²SCAN, and count where it finds them clearly lower. A still lower one isn't ruled out.", "Each charge's spin was chosen at a k-point that splits degenerate levels, and in PBEsol unless another came close there, so a higher one may be the true one. Only the nearest neighbours are listed, so longer bonds may be left out. HSE06 often makes so wide a gap too narrow, by a few tenths of an eV or, in the widest, by over 2 eV, so levels may lie further from one edge or both than is given, and one just inside the true gap may be missed. The edges' error also passes into the formation energies of charged states, and of those with a shallow or localised carrier.", "The remaining notes are on the crystal's structure and ground state.", "The gap in r²SCAN is typically 20 to 30% too narrow, by our tests."], "caution": "Some of these results are doubtful; see the notes after them.", "values": {"host_band_gap_eV": 6.13, "stable_charges": null, "transition_levels": [{"charges": "0/-1", "above_valence_band_eV": null, "below_conduction_band_eV": null}, {"charges": "-1/-2", "above_valence_band_eV": 1.37, "below_conduction_band_eV": 4.76, "kind": "hole localised at the defect"}], "formation_energy_with_fermi_level_at_valence_band_top_eV": {"+2": 3.34, "+1": 3.42, "0": null, "-1": 4.55, "-2": 5.92}, "formation_energy_with_fermi_level_in_mid_gap_eV": -0.21, "growth_for_these_energies": {"favours_the_defect": "most", "chemical_potentials_from_elements_at_0_K_eV": {"Ca": -5.36}, "in_equilibrium_with": ["the phases into which the crystal would decompose, in its place", "O₂ gas at 1000 K and 1 bar", "solid Ca₃SiO₅ from the Materials Project", "solid Ca₈Si₅O₁₈ from the Materials Project"]}, "opposite_growth": {"chemical_potentials_from_elements_at_0_K_eV": {"Ca": -1.37}, "in_equilibrium_with": ["the phases into which the crystal would decompose, in its place", "elemental Si", "solid Ca₃SiO₅ from the Materials Project", "solid Ca₈Si₅O₁₈ from the Materials Project"], "adds_to_formation_energy_eV": 4.0}, "unpaired_electrons": {"-1": 1, "-2": 0}, "capture_of_a_carrier": {"charge_before": -1, "captures": "electron", "zero_phonon_line_eV": 4.76, "relaxation_energy_eV": 1.31, "mean_phonon_energy_meV": 69, "huang_rhys_factor": 18.9, "classical_barrier_to_nonradiative_capture_eV": 2.27, "emission_peak_if_radiative_eV": 3.45, "emission_width_at_300_K_eV": 0.76}}, "structure": {"cell": {"a": 3.567, "c": 11.637}, "sites": [["Ca", "4e", 0, 0, 0.3538], ["Si", "2a", 0, 0, 0], ["O", "4c", 0, 0.5, 0], ["O", "4e", 0, 0, 0.1553]], "relaxed_in": "r²SCAN", "starting_structure": "a calculated one from the Materials Project"}, "ground_state": {"method": "r²SCAN", "program": "our DFT code", "energy_above_hull_meV_per_atom": 153, "magnetic_order": "none"}, "notes_on_the_results": {"notes": ["Aligned by the mean electrostatic potential, HSE06's valence-band top lies 0.80 eV below r²SCAN's, and its conduction-band bottom 0.41 eV above r²SCAN's, whose gap is 4.92 eV with the supercell's settings. Unless it is said below, a deep level stays put while those edges move, so its depth changes by that edge's shift.", "The level (0/−1) isn't given: a further hole may well be held like the one before it, but this method can't show how deeply. At the level (−1/−2) the hole is localised on a pair of O that were 2.51 Å apart. Its energy is taken from the orbital that it empties, in the distorted cell with that orbital filled, since r²SCAN would spread it out, and moves with the valence-band top from r²SCAN to HSE06.", "At a charge of −2, its 9 nearest O (at first 2.31 to 2.52 Å away) move about 0.1 Å outwards. At a charge of +1, with one unpaired electron and 74% of the atoms' spin on two O, one O atom nearby moves 2.0 Å, and then has 1 O at 1.39 Å. At a charge of +2, with two unpaired electrons and 74% of the atoms' spin on two O, one O atom nearby moves 1.3 Å towards the site, and then has 1 O at 1.27 Å, while one other O atom moves 1.0 Å towards the site. At a charge of −1 the defect has the localised hole. It is shared by two O, which close from 2.51 to 2.26 Å and hold 60% and 25% of its orbital.", "These energies put the crystal 129 meV per atom above its competing phases of other formulas, so it is taken as level with them, which narrows the chemical potentials' range or fixes them.", "At a charge of −1 the defect can capture an electron from the conduction-band bottom, which frees 4.76 eV. The atoms then move, by 2.0 amu^½ Å in mass-weighted distance, and give 1.31 eV to phonons, so the emission peaks at 3.45 eV. Of that relaxation, 0.39 eV is the correction for the cell's size, mostly for the ions' polarisation beyond it. The motion and its forces are only those within the cell. By the forces that set off that motion, the phonons' mean energy is 69 meV, and so the Huang–Rhys factor is 19. That makes the band 0.71 eV wide at half its height in the cold, and 0.76 eV at 300 K. The two states' parabolas cross 2.3 eV up, which is the classical barrier to capture without light. Any error in HSE06's gap passes into these energies. Stiff modes rule the phonons' mean energy, so the Huang–Rhys factor is a lower bound. In our tests in GaN, this method's emission peaks were 0.15 to 0.9 eV too low.", "These further numbers aren't settled. By r²SCAN's own states, at +2, +1, 0, −1 and −2, without the trapped one, (+1/−2) lies 0.83 eV above the valence-band top, and the metastable (0/−1) lies 1.01 eV above the valence-band top. A carrier in a wide orbital is counted from its band edge there, and moves with it from r²SCAN to HSE06. The energy of so spread a hole depends on the cell. At its one k-point, the perfect crystal's highest filled level lies 0.18 eV below the valence-band top.", "By this method a hole also traps itself in the perfect crystal, by 0.42 eV, so no more than the rest of its depth binds it to the defect. Whether a charge more positive than 0 is stable isn't known, since that turns on an energy that this method can't give.", "These numbers aren't settled, and are only for information. The charges that came out stable are +2, +1, −1 and −2. With the Fermi level at the valence-band top, the formation energy came out at 4.48 eV or less at a charge of 0. A bound isn't a run's energy, but that of the next charge with a weakly bound carrier added. Counted from the valence-band top, the runs put the level (+2/+1) at 0.07 eV and the level (+1/−1) at 0.56 eV.", "O₂ is taken as no richer than at 1000 K and 1 bar, and all else is at 0 K. With the Fermi level less than 3.17 eV below the conduction-band bottom its energy is below zero, so it would form until it had pushed the Fermi level back. No growth is in equilibrium with so unstable a crystal. Its own atoms' chemical potentials are on average 0.13 eV higher than those that are used, and one element's may be many times that, which would shift the formation energies, but not the levels.", "The remaining notes are on the crystal's structure and ground state.", "The crystal lies 153 meV per atom above another structure of this formula, a measured one (COD 9014595) in space group Pnma."]}, "run_times": {"this_property": ["Our DFT code, r²SCAN single point (7 atoms, 147 k-points): 5 s on 4 vCPUs (AMD EPYC).", "Our DFT code, HSE06 single point with band energies (7 atoms, 64 k-points, bands at 2 k-points): 86 s on 16 vCPUs (AMD EPYC).", "Our DFT code, r²SCAN single point with band energies (7 atoms, 243 k-points, bands at 4 k-points): 5 s on 4 vCPUs (AMD EPYC).", "Our DFT code, r²SCAN DFPT Γ-point phonons, permittivity and Born charges with their ground state (7 atoms, 147 k-points, further k-points of its own for the field's response): 17 s on 4 vCPUs (AMD EPYC).", "pydefect, finite-size charge corrections, 34 runs: 1 to 3 s each on 4 vCPUs, summing to 72 s.", "Its runs, timed or not, include those on the perfect crystal, and any on an element, but not those behind its hull of competing phases."]}}